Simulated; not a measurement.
{"film": "amorphous In–Ga oxide (In:Ga = 1:5)", "defect": "one added H", "series": "Added H atoms in amorphous In–Ga oxide (In:Ga = 1:5), from site to site", "method": "Plane-wave PAW DFT in our DFT code, at the one k-point (¼, ¼, ¼) and at the film's own fixed lattice. r²SCAN found the structures, with the middle of a smooth cutoff at 330 eV in the searches and then at 540 eV. HSE06, DD-PBE0 and HISS are single points at those structures, at 510 eV. DD-PBE0 has 1/ε∞ = 0.298 of exact exchange, by the film's calculated ε∞, and HISS is a double range-separated hybrid. An even number of electrons was relaxed without spin, and then tested for a lower magnetic state in r²SCAN, but in the hybrids only at saddles with a narrow gap. \"HSE06, relaxed\" is no single point, but has each structure converged again in HSE06. At each charge DFT relaxed starting structures about the site, and for a full shell that stayed there a learned potential proposed more. The lowest form at the site was taken, which needn't be the lowest in the cell. Where hops were searched, it then settled, step by step, into any lower minimum that it reaches with its electrons kept, either over less than 0.2 eV or, if that minimum is no hop away, by a way no higher than its lowest hop. Values are for the settled form unless they say otherwise. H was searched throughout one sphere, of radius 3.5 Å about an O, so its forms lie at different places. At +1 it's a hydroxyl. At −1 it was searched as H⁻ on metal, and separately as a hydroxyl beside two electrons that metals trap within 4.2 Å of the H, and a level takes the lower of those in each method unless it says otherwise. That second search mostly began by drawing two metals together as the O between them made way. It had no learned potential, hops or settling, so how fast its form arises is unknown, and charge 0 wasn't started from it. A formation energy has the Fermi level at the conduction edge, counts O from ½O₂ and H from ½H₂ at rest, and has Kumagai and Oba's correction for a charge's images. A level (q/q′) is the Fermi level at which those charges tie. Levels are counted from the same method's conduction edge in the perfect cell, with its atoms at rest, so a negative one is in the gap and a positive one in the band. That edge is at Γ, from a 2×2×2 mesh. Electrons that spread over more than a quarter of the atoms are the band's, and give no value. Atoms' shares and charges, lengths and harmonic wavenumbers are r²SCAN's. A free energy adds the ideal gas and three modes for each atom that comes or goes, and no other change in the film's vibrations or edges. To see whether the glass itself had relaxed, each full shell's form was undone, with any missing O put back in the best of up to 25 holes. A form one hop away wasn't, and may include such a gain. It's the end of one of the lowest few hops, and others may end lower. In, Ga and Zn count as bonded to O within 2.65, 2.35 and 2.5 Å, and to H within 2.45, 2.2 and 2.25. A bond to O is broken or made if it passes that by 0.15 Å on both sides. Coordinates are in Å from the O, the vacant site, the H or the middle of two H.", "film's_making": "The film is modelled by 8 cubic, periodic and stoichiometric cells of 180 atoms, with no surface and no hydrogen of their own. A learned potential cooled each from a melt, at 10 K/ps from 1,900 to 700 K, at no pressure. r²SCAN relaxed the cells to zero pressure, though a cube keeps a shear stress of about 1 GPa, and aged them: it put a vacancy (neutral, and +2) or a proton at each O, or a hydride beside each metal atom, relaxed, undid that and relaxed again, and kept any form that was over 0.04 eV lower with no O–O or metal–metal bond. A wider search can still find lower ones. A sputtered or ALD film isn't made so, and its structure may differ.", "known_errors": "At 34 sites r²SCAN's search was repeated with twice the effort and another seed. Of their 60 forms, 49 kept their energy within 0.05 eV. Seven came out lower, by up to 0.4 eV (about 30% of r²SCAN's gap), and four higher, by up to 0.75. Forms in five compositions were relaxed again in cells eight times as large, in r²SCAN at the lower cutoff and with no new search. Some bare vacancies then gave their electrons to the band, and fell by 0.4 to 1.5 eV (30% of r²SCAN's gap or more), so the small cell can hold forms that a film wouldn't. They were all three neutral ones whose filled level lay within 0.3 eV of the conduction edge, three of 13 from there to 0.7, and seven of nine at +1 within 0.6, but none of 13 deeper forms. With electrons kept at the defect, 39 levels moved by 0.05 eV (root mean square; 4% of that gap), and 81 formation energies by 0.06, but 20 others, in which more than five atoms move over 0.5 Å, by 0.18 (15%). At the same structures, 16 r²SCAN levels differed in VASP by 0.04 eV, and 40 formation energies by 0.07 (root mean squares; 3 and 5% of the gap). From each method's conduction edge, 29 levels lay on average 0.57 eV higher in r²SCAN than in the RPA with G₀W₀'s edge, and 0.40 higher in HSE06 (19 and 14% of G₀W₀'s gap). DD-PBE0's and HISS's differed from the RPA's by 2 and 5% of it (root mean squares), though their gaps are 17% wider. Those tests were made before the hydroxyl was searched at −1. With about twice the starts its energy stayed within 0.05 eV at 17 of 24 sites, fell at six, by up to 0.3 eV (about 25% of r²SCAN's gap), and rose at one, by 0.4. A site then also starts from the whole cell's other minima, which lowered about one in eight, by a median of 0.3 eV and up to 1.2. Others may be missed by as much. In cells eight times as large, 20 forms with two electrons trapped beside one H were relaxed again too. Five of the nine whose filled level lay over r²SCAN's conduction edge or within 0.3 eV of it gave them to the band, but none of 11 deeper ones. With their electrons kept, their levels moved by 0.05 eV (root mean square; 3% of r²SCAN's gap). With the hydroxyl, 13 r²SCAN levels differed in VASP by 0.02 eV (2% of the gap), and 11 lay on average 0.57 eV over the RPA's, HSE06's 0.36 over, DD-PBE0's 0.04 under and HISS's 0.06 over (19, 12, 1 and 2% of G₀W₀'s gap). The correction for images puts its whole charge at the H, which by a model of two point charges lowers its level by about 0.02 eV.", "lab_check": "We found no measured thermodynamic level or formation energy of this defect in an amorphous film, so those and their trends with composition are unchecked. r²SCAN and HSE06 make H a shallow donor in crystalline ZnO, In₂O₃ and β-Ga₂O₃, as H or muonium is observed to be, while DD-PBE0 and HISS put its (+1/−1) level 0.3 eV under β-Ga₂O₃'s conduction edge. In dense amorphous InGaZnO₄ each method makes the lowest H⁺ stabler than the lowest H⁻ up to the conduction edge, in all eight cells, and in HSE06 no neutral atom was stable at any of 58 sites, as measured carriers and muons imply. A hydroxyl beside two trapped electrons, which was searched after that check, is stabler than the cell's lowest H⁺ at the edge in one of them in DD-PBE0 and HISS, and in none in r²SCAN or HSE06. With no bar set, H⁻'s filled level there (at the 50 or so sites where it stood out from the valence band) was on average 27% shallower in HSE06 than a measured state that grows with H but may be OH's, and 3 to 6% deeper in HISS and DD-PBE0. Five of hydrogen's harmonic wavenumbers in crystalline ZnO and In₂O₃ were 5.3% from measured ones in r²SCAN (root mean square, with the stretches' anharmonicity taken out), which just misses our bar of 5%. HSE06's gap of amorphous InGaZnO₄ is 21% under measured ones, and DD-PBE0's and HISS's are 8 to 9% over.", "cell": {"atoms": "In12 Ga60 O108", "side_Å": 13.13, "film's_density_g/cm³": 5.5}, "site": "cell 6, site 127, an O that was chosen at random, apart from its cell's others", "cell's_gap_eV": {"r²SCAN": 1.68, "HSE06": 2.79, "DD-PBE0": 3.98, "HISS": 3.78, "HSE06, relaxed": 2.84}, "calculated_static_permittivity_in_the_correction": 11.8, "charges": [{"charge": "+1", "starting_structures": "63, of which 7 went to another place or bonding", "hydrogen_is": "a hydroxyl", "hydrogen": [{"nearest_O_Å": 1.04, "next_O_Å": 1.42, "between_those_O_Å": 2.45, "nearest_O's_metals": "Ga at 1.87 Å (5 O), In at 2.19 Å (6 O)", "Bader_charge_e": 0.63}], "from_the_chosen_site_Å": 3.0, "film's_change": {"furthest_move": "Ga by 1.00 Å", "move_over_0.5_Å": "1 Ga, 1 In and 1 O", "bonds_broken": "2 In–O and 1 Ga–O", "bonds_made": "1 In–O and 2 Ga–O"}, "atoms_within_3.5_Å_xyz": "H 0.00 0.00 0.00; O -0.74 -0.57 -0.46; O 0.79 0.98 0.65; Ga 0.31 2.19 -0.57; Ga -0.17 -2.16 -1.28; In -1.58 -1.45 1.36; Ga 2.43 0.18 0.79; O 2.39 -1.59 0.13; O 1.51 1.60 -1.87; O -0.67 -0.19 2.85; O -1.44 2.56 -0.55; Ga -2.72 1.24 -0.31; O -0.44 -2.99 0.40; O -2.77 0.47 1.35; O 0.37 -1.07 -3.07", "H's_wavenumbers_cm⁻¹": [2297, 1283, 1158], "formation_energy_eV": {"r²SCAN": -0.39, "HSE06": -0.26, "DD-PBE0": 0.19, "HISS": 0.0, "HSE06, relaxed": -0.23}, "of_which_the_images'_correction_in_r²SCAN_eV": 0.11, "a_lower_form_one_hop_away": {"hop": "the proton moves to another O", "barrier_in_r²SCAN_eV": 0.26, "formation_energy_eV": {"r²SCAN": -0.96, "HSE06": -0.74, "DD-PBE0": -0.25, "HISS": -0.37, "HSE06, relaxed": -0.72}}, "to_add_for_a_free_energy_eV": {"for its H, against 0.05 bar of H₂": {"100 °C": 0.41}}}, {"charge": "0", "searched_without": "any start from the hydroxyl beside trapped electrons, which with one electron may be a form too, and the lowest", "starting_structures": "2, of which 2 gave electrons to the conduction band", "no_form": "r²SCAN found none here, and the hybrids weren't tried."}, {"charge": "−1", "searched_as": "H⁻ on metal", "starting_structures": "45, of which 11 went to another place or bonding and 7 gave electrons to the conduction band", "hydrogen_is": "H on metal", "hydrogen": [{"nearest_O_Å": 2.342, "its_metals": "In at 1.72 Å (5 O)", "Bader_charge_e": -0.35}], "from_the_chosen_site_Å": 2.62, "film's_change": {"furthest_move": "O by 1.21 Å", "move_over_0.5_Å": "10 O, 2 In and 2 Ga", "bonds_broken": "5 In–O and 2 Ga–O", "bonds_made": "4 In–O and 4 Ga–O"}, "atoms_within_3.5_Å_xyz": "H 0.00 0.00 0.00; In 1.03 -0.75 1.15; Ga -1.24 1.83 -0.63; O -1.95 -1.30 0.00; O -1.71 1.49 1.07; O 1.40 0.05 -2.10; O -1.45 0.69 -2.09; O 2.49 0.91 0.25; Ga 1.82 1.62 -1.25; Ga 1.44 -1.76 -1.82; O 0.44 2.78 -0.82; O 1.55 -2.49 -0.16; O 1.05 0.78 2.64; Ga -0.56 1.58 2.45; Ga -2.58 -0.65 -1.53; O -0.13 -1.97 2.65", "H's_wavenumbers_cm⁻¹": [1794, 697, 593], "highest_filled_Kohn–Sham_level_with_over_8%_on_H,_where_near_or_over_the_valence_edge_eV": {"r²SCAN": -1.35, "HSE06": -2.25, "DD-PBE0": -3.37, "HISS": -3.04, "HSE06, relaxed": -2.26}, "formation_energy_eV": {"r²SCAN": 1.37, "HSE06": 1.18, "DD-PBE0": 0.69, "HISS": 0.88, "HSE06, relaxed": 1.15}, "of_which_the_images'_correction_in_r²SCAN_eV": 0.06}, {"charge": "−1", "searched_as": "a hydroxyl beside two trapped electrons", "starting_structures": "88, of which 33 went to another place or bonding, 19 gave electrons to the conduction band and 2 trapped their charge elsewhere in the film", "hydrogen_is": "a hydroxyl", "hydrogen": [{"nearest_O_Å": 0.965, "next_O_Å": 2.26, "between_those_O_Å": 3.01, "nearest_O's_metals": "Ga at 1.95 Å (5 O), Ga at 2.18 Å (5 O)", "Bader_charge_e": 0.58}], "trapped_electrons": {"of_the_highest_filled_level": "Ga with 3 O has 22% (and gains 0.61 e), Ga with 3 O has 20% (and gains 0.58 e)", "closest_of_those_metals": "Ga–Ga at 2.41 Å, against 3.05 in the perfect film"}, "from_the_chosen_site_Å": 2.18, "film's_change": {"furthest_move": "O by 1.97 Å", "move_over_0.5_Å": "12 O, 2 In and 2 Ga", "bonds_broken": "5 In–O and 3 Ga–O", "bonds_made": "4 In–O and 5 Ga–O"}, "atoms_within_3.5_Å_xyz": "H 0.00 0.00 0.00; O 0.16 0.61 -0.73; O -1.87 -0.73 1.04; O 1.00 -1.64 1.34; Ga 1.95 1.14 -1.32; O 2.50 0.71 0.49; Ga -0.52 -0.02 -2.70; O -0.72 -1.74 -2.01; Ga 2.52 -1.24 0.40; Ga -2.36 1.12 1.22; Ga -1.84 2.24 -0.85; O -2.11 0.84 -2.10; In -2.35 -1.95 -0.63; Ga 0.81 -0.69 2.94; O 0.60 1.12 2.93; O 1.03 0.95 -3.01; O 2.53 -1.74 -1.34; In 1.88 2.40 1.65", "H's_wavenumbers_cm⁻¹": [3734, 851, 632], "trapped_electrons'_Kohn–Sham_level_eV": {"r²SCAN": -1.28, "HSE06": -2.0, "DD-PBE0": -3.07, "HISS": -2.66, "HSE06, relaxed": -2.03}, "formation_energy_eV": {"r²SCAN": 1.23, "HSE06": 1.11, "DD-PBE0": 0.68, "HISS": 1.0, "HSE06, relaxed": 1.08}, "of_which_the_images'_correction_in_r²SCAN_eV": 0.06, "relaxed_at_+1,_in_r²SCAN_at_the_lower_cutoff": {"over_the_form_given_at_+1_eV": 0.27, "film's_furthest_atom_from_its_first_place_Å": 1.18}}], "level_(+1/−1)_from_the_conduction_edge_eV": {"r²SCAN": 0.81, "HSE06": 0.68, "DD-PBE0": 0.24, "HISS": 0.44, "HSE06, relaxed": 0.66}, "that_level_with_each_form_at_−1_eV": {"searched as H⁻ on metal": {"r²SCAN": 0.88, "HSE06": 0.72, "DD-PBE0": 0.25, "HISS": 0.44, "HSE06, relaxed": 0.69}, "searched as a hydroxyl beside two trapped electrons": {"r²SCAN": 0.81, "HSE06": 0.68, "DD-PBE0": 0.24, "HISS": 0.5, "HSE06, relaxed": 0.66}}, "that_level_with_the_lower_forms_one_hop_away_eV": {"r²SCAN": 1.09, "HSE06": 0.92, "DD-PBE0": 0.46, "HISS": 0.63, "HSE06, relaxed": 0.9}, "stable_charge_at_the_conduction_edge,_before_any_hop": {"r²SCAN": "+1", "HSE06": "+1", "DD-PBE0": "+1", "HISS": "+1", "HSE06, relaxed": "+1"}, "those_methods_agree_on_it": true, "repeats": [{"method": "Exact exchange with RPA correlation in our DFT code, on r²SCAN's orbitals, with a screening cutoff of 200 eV and at the same k-point and structures. The program warns of so coarse a mesh, but in one InGaZnO₄ cell a 2×2×2 one moved a level and two barriers by under 0.01 eV (about 1% of a barrier). The gap and the edge are G₀W₀'s, on r²SCAN, with a 2×2×2 mesh and a screening cutoff of 100 eV, and the images' correction is r²SCAN's.", "cell's_gap_eV": 3.43, "level_(+1/−1)_with_the_first_form_at_−1,_from_the_conduction_edge_eV": 0.13}], "notes": ["In the first form at −1, the film doesn't go back once the defect is undone, but in r²SCAN stays 0.15 eV over where it began.", "In the second form at −1, the film doesn't go back once the defect is undone, but in r²SCAN stays 0.15 eV over where it began."], "note_on_the_runs": "A run of rough relaxations has up to four, with the time of all and the steps of the longest.", "run_times": ["rough r²SCAN relaxations of a search, in our DFT code, 57 runs (180 to 181 atoms): 87 to 2,209 s each on 4 vCPUs (AMD EPYC, Intel Xeon).", "relaxations with a learned potential, and not DFT, 2 runs (181 atoms): 6 to 7 s each on one shared H100.", "r²SCAN relaxation and single point, in our DFT code, 7 runs (180 to 181 atoms): 172 to 288 s each on 8 vCPUs (AMD EPYC, Intel Xeon).", "single points in HSE06, DD-PBE0, HISS, with the search for lower states, in our DFT code, 4 runs (180 to 181 atoms): 41 to 53 s each on one H100.", "HSE06 relaxation and single point, in our DFT code, 4 runs (180 to 181 atoms): 24 to 29 s each on one H100.", "r²SCAN force constants by finite differences, in our DFT code, 3 runs (181 atoms): 378 to 573 s each on 8 vCPUs (AMD EPYC, Intel Xeon).", "the molecule H₂ in each method, in our DFT code (2 atoms): 52 s on one H200.", "single point with r²SCAN, then GW, in our DFT code (180 atoms): 51 s on one H100.", "single point with r²SCAN, then the RPA, in our DFT code, 2 runs (181 atoms): 100 to 104 s each on one H100.", "single points in r²SCAN, HSE06, DD-PBE0, HISS, with the search for lower states, in our DFT code (180 atoms): 153 s on one H100.", "single points in HSE06, with the search for lower states, in our DFT code (180 atoms): 43 s on one H100."]}